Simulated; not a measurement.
{"formula": "CsMnI2Br", "space_group": "I4cm", "property": "refractive index and optical absorption", "method": {"name": "r²SCAN+U+rVV10 by independent particles, moved to HSE06's gap, without excitons, local fields, phonons or spin–orbit coupling", "program": "dft", "known_error": "We have no test on magnets, and in our tests on 54 other crystals with direct gaps over 1.2 eV, it missed the refractive index measured below the gap by 3% on average."}, "notes": ["In a magnet one shift for all transitions is crude, and those within an ion's own shell, which colour many such crystals, are missing. If p, d or f levels of I form a band edge, spin–orbit coupling mixes them, which can brighten a weak or forbidden transition, though not one that parity forbids, and can shrink the spread between polarisations.", "Spin–orbit coupling, which is left out, narrows the band gap by an estimated 0.12 eV, and may move the onsets by as much.", "The onsets share the error of HSE06's gap. We have no test on such magnets, and in our tests on 44 magnetic insulators of 3d metals HSE06 missed the measured gap by 0.7 eV on average.", "Coordinates of k are in the reciprocal axes of the conventional cell.", "The remaining notes are on the crystal's structure and ground state.", "In our tests on five chlorides and bromides, the gap in r²SCAN with a U was up to 1.5 eV too narrow.", "With spin–orbit coupling a gap in r²SCAN+U+rVV10 is usually too narrow, so it needn't be nearer the real one than the gap without.", "r²SCAN+U+rVV10 can choose the wrong magnetic order, or give one to a crystal that really has none."], "values": {"refractive_index_at_long_wavelengths": 1.98, "electronic_permittivity": 3.91, "refractive_index_at_589_nm": 2.05, "refractive_index_at_589_nm_by_polarisation": {"across c": 2.1, "along c": 1.96}, "birefringence_at_long_wavelengths": 0.101, "birefringence_at_589_nm": 0.132, "abbe_number": 17, "onset_of_direct_absorption_at_1_per_μm_eV": 3.61, "onset_above_band_gap_eV": 0.2, "onset_of_direct_absorption_at_10_per_μm_eV": 4.03, "direct_absorption_at_589_nm_per_μm": 0, "efficiency_of_an_ideal_solar_cell_0.5_μm_thick_by_direct_absorption_percent": 0.8}, "structure": {"cell": {"a": 7.806, "c": 12.359}, "sites": [["Cs", "4b", 0.5, 0, 0], ["Mn", "4a", 0, 0, 0.2026], ["I", "8c", 0.2083, 0.7083, 0.2531], ["Br", "4a", 0, 0, -0.0004]], "relaxed_in": "r²SCAN+U+rVV10 (U = 1.7 eV on Mn)", "starting_structure": "a calculated one from the Alexandria database"}, "ground_state": {"method": "r²SCAN+U+rVV10", "program": "dft", "energy_above_hull_meV_per_atom": 59, "magnetic_order": "antiferromagnetic"}, "notes_on_the_results": {"notes": ["Every transition is moved up by 0.50 eV, which makes the least direct gap 3.58 eV, as in HSE06. The band gap in HSE06 is 3.41 eV, and without phonons nothing is absorbed between the two.", "The transition across r²SCAN+U+rVV10's least direct gap, at a point near k = (0.06, 0.03, 0), is weak: its Kane energy 2|p|²/m is 0.63 eV, as a mean over polarisations (0.95 across c and 0.00 along c). The first transition at that point whose mean Kane energy is 1 eV or more lies 0.10 eV higher.", "Some polarisation reaches 1 per μm at 3.60 eV, and at 3.90 eV all of them do, a spread of 0.30 eV. By axis, it is first reached at 3.60 eV across c and 3.90 eV along c.", "Up to 11 eV, the mean ε₂, smoothed by 0.1 eV, has peaks of 2.9 at 4.3 eV, 3.0 at 5.0 eV and 5.9 at 7.6 eV."]}, "run_times": {"this_property": ["HSE06 single point with band energies (10 atoms, 3×3×3 k-mesh, bands at 6 k-points, spin-polarised): 77 s on 16 vCPUs (Intel Xeon).", "PBEsol+U single point (10 atoms, 2×2×2 k-mesh, spin-polarised): 13 s on 4 vCPUs (Intel Xeon).", "HSE06 single point (10 atoms, 3×3×3 k-mesh, spin-polarised): 29 s on 16 vCPUs (Intel Xeon).", "r²SCAN+U+rVV10 single point with independent-particle optics (10 atoms, 5×5×5 k-mesh, 139 bands, k·p interpolation between the k-points, spin-polarised): 33 s on 16 vCPUs (AMD EPYC).", "r²SCAN+U+rVV10 single point with independent-particle optics (10 atoms, 5×5×5 k-mesh, 1 k-point for the optics, 36 empty bands, spin-polarised): 29 s on 16 vCPUs (AMD EPYC).", "Together these used 46 vCPU-minutes."]}}